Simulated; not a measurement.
{"subject": "Segregation of As in place of Si to the coincidence interface of tetragonal MoSi2(110) with Si-terminated 3C-SiC(111)", "series": ["Guests in place of Si at the coincidence interface of tetragonal MoSi2(110) with Si-terminated 3C-SiC(111), in which the guest changes", "As in place of Si at the interfaces of MoSi2 (C11b), in which the other material or the faces that meet changes"], "method": "Plane-wave PAW r²SCAN, at a cutoff of 450 eV, with no spin–orbit coupling, zero-point energy or entropy. The periodic cell has 144 sites and one guest for every 0.71 nm² of the interface, 9.0 Å from its images. Its size is fixed, and its second interface, whose atoms are held, is 13.5 Å away across the MoSi2. The learned potential PET-MAD proposed forms at the interface from 73 starts. r²SCAN relaxed 8 of those forms, mostly the likeliest to be lowest. The perfect crystal, in a cell of 81 sites, was searched likewise. Throughout, the perfect crystal included, the guest replaces one Si atom. It may prefer another sort of site, which isn't compared here. A guest beside a vacancy wasn't tried, and a large one may lie lower there. Nor was it tried on the sites of the SiC or inside that, where it may lie lower. Relaxations ran to 0.015 eV/Å, looser than the program's default, on 6 k-points with a Gaussian smearing of 0.25 eV. Each energy is a single point on 35 k-points, at a smearing of 0.15 eV, with a search for lower electronic states, extrapolated to no smearing. In those the program solves a few k-points and interpolates to the rest, which isn't its default, and the search's trials take a coarser mesh. The other cells' meshes are about as dense. The other methods are such single points on r²SCAN's lowest structures, scaled to their own volume of MoSi2: PBEsol (390 eV, lengths × 0.9978) and RPBE (390 eV, lengths × 1.0101). Neighbours are an element's atoms up to 1.25 times as far as its nearest. A segregation energy is a form's energy less that of the guest's lowest form in the perfect crystal, so a negative one means that the interface binds it. The perfect crystal's lowest form was also relaxed in r²SCAN in a cell of 432 sites. That changes its lowest energy by -0.05 eV in r²SCAN, -0.05 eV in PBEsol and -0.05 eV in RPBE, and the segregation energies count from there. Whether the guest would dissolve or precipitate isn't tested.", "known_errors": "In our tests on 6 cases at interfaces, twice the area moved the lowest segregation energy by 0.04 eV on average (8% of the mean size, and at most 0.11 eV), and the change in the work of separation by 0.07 eV on average (8% of the mean size, and at most 0.18 eV). Harder searches on other potentials found a form over 0.05 eV lower, in the bulk or at the interface, in none of 20 random cases, and on the faces in 4 of 20. None of those tests had a compound wire or SiO2. In MoSi2 and WSi2 a defect's energy can converge slowly with the cell's size. So a weak binding's sign may differ at a lower coverage. ", "lab_check": "Too few measurements could be compared to pass or fail our segregation energies at interfaces. Against the only one, a loosely measured enthalpy at Al's interface with Al₂O₃, r²SCAN bound the guest too weakly, by 57% of the measured size.", "clean_interface": {"method": "r²SCAN", "surface_cells_of_wire_and_partner": [4, 9], "angle_between_their_shortest_lattice_vectors_deg": 0.1, "wire_strain_percent": 0, "partner_principal_strains_percent": [-2.0, -2.3], "wire_thickness_A": 13.5, "partner_thickness_A": 10.5, "wire_atoms_in_a_full_layer": 12, "wire_atoms_added_at_the_interface": 0, "wires_outer_layers": [{"atoms": 12, "spacing_from_the_partners_first_layer_A": 2.42}], "pairs_across_the_interface": {"Mo-C": {"shortest_A": 3.04}, "Mo-Si": {"shortest_A": 2.52, "within_3.18_A": {"pairs_per_nm2": 9.9, "mean_A": 2.78}}, "Si-C": {"shortest_A": 3.09}, "Si-Si": {"shortest_A": 2.34, "within_2.66_A": {"pairs_per_nm2": 2.8, "mean_A": 2.4}}}, "work_of_separation_J_m2": 3.28, "work_of_parting_one_layer_within_the_wire_J_m2": 4.05, "found_by": "learned potentials' searches over translations and the number of the wire's formula units, with the lowest forms relaxed in r²SCAN. The orientation and termination were chosen, and the interface was kept sharp."}, "in_the_perfect_crystal": [{"form": "in place of Si", "r²SCAN": {"site_without_the_guest": {"neighbours": "9 Si at a mean 2.88 Å and 5 Mo at a mean 2.60 Å", "Voronoi_volume_A3": 13.4}, "guest_to_neighbours_A": {"Mo": [2.6, 2.6, 2.6, 2.6, 2.63], "Si": [2.64, 2.69, 2.69, 2.69, 2.69, 3.22, 3.22, 3.22, 3.22]}, "guest_Voronoi_volume_A3": 13.8, "largest_move_of_the_host_A": 0.06, "guest_Bader_charge_e": -0.54}}], "at_the_interface": [{"form": "in place of Si, 1.0 Å from the plane", "such_places_per_nm2": 1.41, "r²SCAN": {"site_without_the_guest": {"neighbours": "5 Si at a mean 2.60 Å and 4 Mo at a mean 2.66 Å", "Voronoi_volume_A3": 14.3}, "guest_to_neighbours_A": {"Si": [2.34, 2.69, 2.72, 2.73, 2.84], "Mo": [2.61, 2.61, 2.64, 2.83]}, "guest_Voronoi_volume_A3": 15.0, "largest_move_of_the_host_A": 0.15, "guest_Bader_charge_e": -0.79, "segregation_energy_eV": -0.77}}, {"form": "in place of Si, 1.1 Å from the plane", "such_places_per_nm2": 1.41, "r²SCAN": {"site_without_the_guest": {"neighbours": "5 Si at a mean 2.61 Å and 4 Mo at a mean 2.61 Å", "Voronoi_volume_A3": 14.3}, "guest_to_neighbours_A": {"Si": [2.36, 2.67, 2.71, 2.72, 2.92], "Mo": [2.61, 2.63, 2.64, 2.9]}, "guest_Voronoi_volume_A3": 15.4, "largest_move_of_the_host_A": 0.22, "guest_Bader_charge_e": -0.8, "segregation_energy_eV": -0.76}}, {"form": "in place of Si, 1.3 Å from the plane", "such_places_per_nm2": 1.41, "r²SCAN": {"site_without_the_guest": {"neighbours": "7 Si at a mean 2.74 Å, 4 Mo at a mean 2.61 Å and 1 C at a mean 3.15 Å", "Voronoi_volume_A3": 14.1}, "guest_to_neighbours_A": {"Mo": [2.6, 2.61, 2.63, 2.65], "Si": [2.6, 2.64, 2.66, 2.72, 2.85, 2.91, 3.19, 3.22], "C": [3.1]}, "guest_Voronoi_volume_A3": 14.7, "largest_move_of_the_host_A": 0.1, "guest_Bader_charge_e": -0.56, "segregation_energy_eV": -0.7}}, {"form": "in place of Si, 1.3 Å from the plane", "such_places_per_nm2": 1.41, "r²SCAN": {"site_without_the_guest": {"neighbours": "8 Si at a mean 2.83 Å, 4 Mo at a mean 2.60 Å and 3 C at a mean 3.67 Å", "Voronoi_volume_A3": 14.3}, "guest_to_neighbours_A": {"Mo": [2.59, 2.62, 2.63, 2.67], "Si": [2.6, 2.68, 2.71, 2.72, 2.75, 3.06, 3.23, 3.23], "C": [3.18, 3.68, 3.94]}, "guest_Voronoi_volume_A3": 14.9, "largest_move_of_the_host_A": 0.1, "guest_Bader_charge_e": -0.57, "segregation_energy_eV": -0.66}}, {"form": "in place of Si, 1.1 Å from the plane", "such_places_per_nm2": 1.41, "r²SCAN": {"site_without_the_guest": {"neighbours": "6 Si at a mean 2.69 Å, 4 Mo at a mean 2.62 Å and 3 C at a mean 3.52 Å", "Voronoi_volume_A3": 14.2}, "guest_to_neighbours_A": {"Mo": [2.57, 2.61, 2.64, 2.67], "Si": [2.64, 2.69, 2.69, 2.74, 2.76, 2.91, 3.23, 3.27], "C": [3.22, 3.6, 3.74]}, "guest_Voronoi_volume_A3": 14.7, "largest_move_of_the_host_A": 0.15, "guest_Bader_charge_e": -0.5, "segregation_energy_eV": -0.56}}, {"form": "in place of Si, 1.1 Å from the plane (the roomiest site)", "such_places_per_nm2": 1.41, "r²SCAN": {"site_without_the_guest": {"neighbours": "4 Mo at a mean 2.63 Å, 7 Si at a mean 2.77 Å and 3 C at a mean 3.53 Å", "Voronoi_volume_A3": 14.4}, "guest_to_neighbours_A": {"Mo": [2.6, 2.6, 2.65, 2.66], "Si": [2.66, 2.69, 2.71, 2.72, 2.74, 2.95, 3.25, 3.28], "C": [3.23, 3.57, 3.75]}, "guest_Voronoi_volume_A3": 14.9, "largest_move_of_the_host_A": 0.09, "guest_Bader_charge_e": -0.49, "segregation_energy_eV": -0.52}}, {"form": "in place of Si, 3.5 Å from the plane (the tightest site)", "such_places_per_nm2": 1.41, "r²SCAN": {"site_without_the_guest": {"neighbours": "5 Mo at a mean 2.58 Å and 8 Si at a mean 2.82 Å", "Voronoi_volume_A3": 13.1}, "guest_to_neighbours_A": {"Mo": [2.49, 2.59, 2.61, 2.61, 2.63], "Si": [2.65, 2.66, 2.67, 2.68, 2.69, 3.18, 3.19, 3.2, 3.25]}, "guest_Voronoi_volume_A3": 13.6, "largest_move_of_the_host_A": 0.12, "guest_Bader_charge_e": -0.54, "segregation_energy_eV": -0.33}}], "lowest_form": {"segregation_energy_eV": {"r²SCAN": -0.77, "PBEsol": -0.69, "RPBE": -0.71}, "agreement": "The methods agree on the sign. In r²SCAN, PBEsol and RPBE the interface binds the guest. They span 0.08 eV, or 10% of the largest."}, "cohesion": {"method": "The cell is parted between its two materials by 13 Å of vacuum, with a dipole correction, and relaxed. The change in the work of separation is the guest's energy on the faces less that in its lowest form at the interface (Rice and Wang's measure), so a positive one strengthens it and a negative one embrittles it. This is ideal brittle parting, with no plasticity, and it matters only as far as the guest gathers there. r²SCAN relaxed 2 of the potential's forms on the faces. The two materials stay joined at the cell's second interface.", "lab_check": "This sort missed its lab check, of the sign of a guest's effect on adhesion. With the guest in the lowest form that counted on either face, r²SCAN (in some cases r²SCAN+rVV10) had the right sign in 12 of 13 cases where it lowers a measured adhesion, and in 6 of 11 where it raises one (3 of 11 before we found values on oxides' faces unsound, and stopped counting them). With the guest kept on the wire's face those were 9 of 13 and 9 of 11. Most of the measurements are loose, and a bare face can be far more reactive than a real one.", "doubts": ["Some of these results are doubtful; see the notes after them."], "with_the_guest_on_the_face_of_the_wire": {"form": "in place of Si, 0.4 Å beyond the outermost plane of the face of MoSi2", "r²SCAN": {"site_without_the_guest": {"neighbours": "4 Si at a mean 2.61 Å and 4 Mo at a mean 2.61 Å"}, "guest_off_that_site_A": 0.4, "guest_to_neighbours_A": {"Si": [2.6, 2.78, 2.78, 2.99], "Mo": [2.64, 2.64, 2.76, 2.87]}, "largest_move_of_the_host_A": 0.12, "guest_Bader_charge_e": -0.53, "change_in_work_function_eV": 0.1, "segregation_energy_eV": -0.83}, "change_in_work_of_separation_eV_per_guest": {"r²SCAN": -0.06, "PBEsol": -0.09, "RPBE": -0.2}, "at_this_coverage": {"r²SCAN": {"J_m2": -0.01, "percent_of_the_clean_work": -0.4}}, "agreement": "The methods agree on the sign. In r²SCAN, PBEsol and RPBE it lowers the work of this parting, which isn't the easiest. They span 0.14 eV, or 70% of the largest."}, "with_the_guest_on_the_face_of_the_other_material": {"form": "1.9 Å beyond the outermost plane of the face of SiC, with one Si site left empty on the other face", "r²SCAN": {"site_without_the_guest": {"neighbours": "4 Si at a mean 2.61 Å and 4 Mo at a mean 2.61 Å"}, "guest_to_neighbours_A": {"Si": [2.5, 2.5, 2.5], "C": [2.83]}, "largest_move_of_the_host_A": 0.3, "guest_Bader_charge_e": -0.56, "change_in_work_function_eV": 0.02, "segregation_energy_eV": -2.19}, "change_in_work_of_separation_eV_per_guest": {"r²SCAN": -1.41, "PBEsol": -1.28}, "at_this_coverage": {"r²SCAN": {"J_m2": -0.32, "percent_of_the_clean_work": -9.7}}}, "notes_on_the_results": {"doubts": ["In r²SCAN, PBEsol and RPBE, on the faces, the cell without the guest is magnetic, and the guest can change its moments."]}}, "structure": {"about": "The lowest form at the interface, relaxed in r²SCAN, in Å, from the guest outwards. The interface is normal to z.", "cell": [[9.035, 0.0, 0.0], [4.496, 7.837, 0.0], [-0.496, 0.055, 24.047]], "atoms": "As 0.00 0.00 0.00; Si -0.01 0.19 2.33; Mo 2.26 1.26 -0.31; Mo -2.26 1.27 -0.28; Mo 0.02 -2.63 -0.21; Si 0.00 2.67 -0.31; Si -2.33 -1.37 -0.25; Si 2.35 -1.38 -0.24; Mo -1.12 -0.69 -2.51; Si 1.16 0.63 -2.52; C 1.51 -0.67 2.86; C -1.52 -0.66 2.89; Si -1.14 1.91 -2.51; Si 1.11 -2.01 -2.47; C -0.02 1.96 2.80; Si 1.44 -2.41 2.17; Si -1.45 -2.38 2.19; Si 2.97 0.25 2.13; Si -2.97 0.27 2.15; Si 1.51 2.78 2.14; Si -1.59 2.75 2.14; Si -3.38 0.62 -2.50; Mo 1.13 3.22 -2.56; Si -1.10 -3.30 -2.50; Mo 3.37 -0.69 -2.56; C 0.00 -3.27 2.93; Si 2.22 3.88 -0.31; Si -2.27 3.87 -0.29; Si 4.51 -0.03 -0.32; C 3.00 1.96 2.88; Si 3.38 1.91 -2.47; C -3.05 1.96 2.94; Si -3.38 -2.00 -2.56; Si -0.01 -0.06 -4.76; Si 1.50 -0.66 4.74; Si -1.52 -0.65 4.76; Si -0.02 1.97 4.72; Si 4.52 2.55 -0.09; C -2.99 -3.28 2.76; Mo -4.51 -2.63 -0.47; C -4.52 -0.64 2.73; Si 0.00 2.56 -4.78; Mo -2.27 1.26 -4.77; Si -2.24 -1.35 -4.77; Mo 2.26 1.26 -4.79; Si 2.27 -1.36 -4.78; Mo 0.01 -2.67 -4.77; Si -4.52 -2.41 2.05; C -0.01 -1.51 5.41; C 1.48 1.09 5.35; C -1.52 1.09 5.39; Si 0.00 -3.25 4.79; Si 4.51 2.84 2.29; Si 3.00 1.97 4.76; Si -3.03 1.97 4.78; C 3.02 -1.53 5.32; C -3.03 -1.52 5.36; Si -3.00 -3.26 4.68; C -0.03 3.72 5.31; Si -4.52 -0.64 4.67; Si 2.24 3.86 -4.78; Si 4.50 -0.06 -4.78; Mo 5.62 3.22 -2.50; Si -5.65 -3.31 -2.56; Si 4.52 2.56 -4.77; C 4.50 1.09 5.38; Mo -4.51 -2.67 -4.79; Mo -1.12 -0.72 -7.00; Si 1.15 0.60 -7.04; C 2.98 3.71 5.39; Si -1.14 1.89 -7.04; C -6.04 -3.29 2.74; Si 1.13 -2.03 -7.04; Si -0.02 -1.50 7.29; Si 1.48 1.10 7.24; Si -1.52 1.09 7.28; Mo 1.12 3.20 -7.03; Si -3.38 0.60 -7.04; Mo 3.39 -0.72 -7.03; Si -1.11 -3.33 -7.04; C -0.01 0.24 7.94; Si 3.01 -1.51 7.21; Si -3.02 -1.51 7.27; Si 3.38 1.89 -7.04; Si -3.40 -2.03 -7.05; Si -0.02 3.72 7.21; Si -6.03 -3.27 4.66; C 1.50 -2.37 7.88; C 2.99 0.23 7.83; C -1.52 -2.39 7.94; C 1.48 2.85 7.84; C -3.04 0.24 7.94; C -1.52 2.84 7.87; Si 4.50 1.10 7.26; Si 2.99 3.72 7.26; C 6.02 3.72 5.38; Si 6.74 3.86 -4.78; Si 0.00 -0.08 -9.24; C -4.53 -2.38 7.87; C 4.52 2.86 7.88; Mo 5.64 3.20 -7.03; Mo -2.26 1.23 -9.26; Si -2.25 -1.38 -9.24; Mo 2.27 1.23 -9.26; Si -5.63 -3.33 -7.06; Mo 0.01 -2.69 -9.26; Si 0.00 2.55 -9.33; Si 2.28 -1.39 -9.33; Si -0.02 0.25 9.85; Si 6.01 3.73 7.25; Si 1.52 -2.35 9.75; Si 2.99 0.24 9.70; Si 1.48 2.86 9.71; Si -1.52 -2.37 9.87; Si -1.50 2.86 9.75; Si 2.24 3.81 -9.30; Si 4.49 -0.07 -9.30; Si -3.03 0.24 9.87; C -1.53 -0.63 10.43; C 1.54 -0.62 10.43; C 0.01 2.02 10.43; Mo -4.51 -2.69 -9.29; Si 4.53 2.55 -9.36; C 3.01 1.99 10.26; C 0.04 -3.23 10.50; Si -4.53 -2.37 9.76; C -3.00 2.02 10.50; Si 4.53 2.88 9.77; C -3.06 -3.29 10.44; C -4.60 -0.64 10.43; Mo -1.11 -0.73 -11.38; Si 1.15 0.57 -11.44; Si -1.17 1.83 -11.61; Si 1.09 -2.06 -11.61; Si -3.41 0.53 -11.47; Si -1.16 -3.37 -11.47; Mo 1.14 3.16 -11.56; Mo 3.39 -0.72 -11.56; Si -3.35 -2.03 -11.49; Si 6.75 3.83 -9.36; C -6.04 -3.25 10.32; Si 3.42 1.89 -11.91; Mo 5.65 3.18 -11.53; Si -5.61 -3.34 -11.83"}, "run_times": ["relaxations with the learned potential PET-MAD, which propose the guest's sites, 3 runs (81 to 144 atoms): 72 to 265 s each on 16 vCPUs (AMD EPYC).", "r²SCAN relaxation, 17 runs (81 to 144 atoms): 65 to 2,346 s each on 8 vCPUs (AMD EPYC, Intel Xeon).", "r²SCAN single point, with a search for lower electronic states, in the DFT code, 4 runs (81 atoms): 231 to 473 s each on 8 vCPUs (AMD EPYC, Intel Xeon).", "PBEsol stresses of the perfect crystal, for its lattice, in the DFT code (3 atoms): 20 s on 16 vCPUs (AMD EPYC).", "PBEsol single point, with a search for lower electronic states, in the DFT code, 4 runs (81 atoms): 78 to 309 s each on 8 vCPUs (AMD EPYC, Intel Xeon).", "RPBE stresses of the perfect crystal, for its lattice, in the DFT code (3 atoms): 19 s on 16 vCPUs (AMD EPYC).", "RPBE single point, with a search for lower electronic states, in the DFT code, 4 runs (81 atoms): 99 to 429 s each on 8 vCPUs (AMD EPYC, Intel Xeon).", "r²SCAN single point, with a search for lower electronic states, in the DFT code, 8 runs (144 atoms): 239 to 1,049 s each on 16 vCPUs (AMD EPYC, Intel Xeon).", "PBEsol single point, with a search for lower electronic states, in the DFT code, 5 runs (144 to 432 atoms): 18 to 52 s each on one H100.", "PBEsol single point, with a search for lower electronic states, in the DFT code (144 atoms): 190 s on 16 vCPUs (AMD EPYC).", "RPBE single point, with a search for lower electronic states, in the DFT code, 5 runs (144 to 432 atoms): 21 to 60 s each on one H100.", "RPBE single point, with a search for lower electronic states, in the DFT code (144 atoms): 171 s on 16 vCPUs (AMD EPYC).", "r²SCAN single point, with a search for lower electronic states, in the DFT code (144 atoms): 88 s on one H200.", "r²SCAN single point, with a search for lower electronic states, in the DFT code, 4 runs (144 to 432 atoms): 55 to 94 s each on one H100.", "PBEsol single point, with a search for lower electronic states, in the DFT code (144 atoms): 44 s on one H200.", "RPBE single point, with a search for lower electronic states, in the DFT code (144 atoms): 50 s on one H200.", "rev-vdW-DF2 stresses of the perfect crystal, for its lattice, in the DFT code (3 atoms): 36 s on 16 vCPUs (Intel Xeon).", "rev-vdW-DF2 single point, with a search for lower electronic states, in the DFT code, 2 runs (81 atoms): 112 to 127 s each on 8 vCPUs (AMD EPYC).", "r²SCAN relaxation (432 atoms): 19 s on one H100.", "rev-vdW-DF2 single point, with a search for lower electronic states, in the DFT code, 2 runs (432 atoms): 22 to 34 s each on one H100."]}